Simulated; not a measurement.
{"formula": "K2MgSnPo4", "space_group": "I-42m", "property": "effective masses", "method": {"name": "r²SCAN+rVV10 without spin–orbit coupling or phonons, as the bare bands' conductivity masses, averaged over each edge's carriers at 300 K", "program": "The DFT code and BoltzTraP2 26.3.1", "known_error": "Without spin–orbit coupling, masses in compounds of Tl, Pb, Bi, Po or At can be far off, and in our tests on two lead chalcogenides were about four times the measured ones or more."}, "notes": ["A carrier's mass is the harmonic mean over directions.", "The distance to the next band is the least at one k-point, among the states within 0.1 eV of the edge.", "Spin–orbit coupling on its heavy atoms can change the masses markedly.", "Coordinates of k are in the reciprocal axes of the conventional cell.", "The remaining notes are on the crystal's structure and ground state.", "Nearly all the compounds of Po from which the hull is built are copies of like elements' compounds, so a missing competing phase is likelier than usual.", "The ground state's two gaps alone don't show whether spin–orbit coupling has inverted the bands.", "Without spin–orbit coupling, the gap in r²SCAN+rVV10 of a compound of Pb, Bi or Po can be far wider than the real one, as it is in PbTe and Bi₂Te₃.", "With spin–orbit coupling a gap in r²SCAN+rVV10 is usually too narrow, unless the bands are inverted, so it needn't be nearer the real one than the gap without."], "caution": "Some of these results are doubtful; see the notes after them.", "structure": {"cell": {"a": 8.809, "c": 7.408}, "sites": [["K", "4c", 0, 0.5, 0], ["Mg", "2a", 0, 0, 0], ["Sn", "2b", 0, 0, 0.5], ["Po", "8i", 0.1794, 0.1794, 0.2558]], "relaxed_in": "r²SCAN+rVV10", "starting_structure": "a guess, made by putting other elements into another crystal's structure, with its cell estimated from like compounds, by learned potentials and a fit to DFT's volumes"}, "values": {"electron_mass_mₑ": 0.32, "electron_masses_by_direction_mₑ": {"in the ab plane": 0.31, "along c": 0.36}, "electron_density_of_states_mass_mₑ": 0.31, "effective_density_of_conduction_states_at_300_K_per_cm3": 4.3e+18, "conduction_bottom_at": "zone-boundary point k = (1, 0, 0)", "distance_to_the_next_conduction_band_eV": 2.04, "hole_mass_mₑ": 0.67, "hole_masses_by_direction_mₑ": {"in the ab plane": 0.65, "along c": 0.72}, "hole_density_of_states_mass_mₑ": 2.0, "effective_density_of_valence_states_at_300_K_per_cm3": 7.3e+19, "valence_top_at": "near k = (0.2, 0.2, 0)", "distance_to_the_next_valence_band_eV": 0.0}, "ground_state": {"method": "r²SCAN+rVV10", "program": "dft", "energy_above_hull_meV_per_atom": 0, "magnetic_order": "none"}, "notes_on_the_results": {"notes": ["HSE06 puts the valence top at Γ, so the holes' masses may differ from these."]}, "run_times": {"this_property": ["r²SCAN+rVV10 single point with band energies, 2 runs (8 atoms, 32 k-points): 17 s (bands at 1 k-point) and 26 s (bands at 27 k-points) on 4 vCPUs (Intel Xeon).", "r²SCAN+rVV10 single point with band energies, 5 runs (8 atoms, 32 k-points): from 15 s (bands at 150 k-points) to 61 s (bands at 249 k-points) on 16 vCPUs, summing to 3.2 min.", "BoltzTraP2, band interpolation and Boltzmann transport (8 atoms, 5 bands, 635 irreducible k-points): 11 s on 4 vCPUs (AMD EPYC).", "Together these used 54 vCPU-minutes."]}}